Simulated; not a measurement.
{"formula": "RbTlAl2Br8", "space_group": "R-3", "property": "refractive index and optical absorption", "method": {"name": "r²SCAN+rVV10 by independent particles, moved to HSE06's gap, without excitons, local fields, phonons or spin–orbit coupling", "program": "dft", "known_error": "In our tests on 54 crystals with direct gaps over 1.2 eV, it missed the refractive index measured below the gap by 3% on average, while Abbe numbers were about a quarter too high, and absorption near the edge was often only half the measured."}, "notes": ["If p, d or f levels of Tl form a band edge, spin–orbit coupling mixes them, which can shrink the spread between polarisations.", "The onsets share the error of HSE06's gap. In our tests on ten halides of Tl or Pb, HSE06 without spin–orbit coupling missed the measured gap by 0.3 eV on average, either way.", "In our tests on five halides of Tl or Pb, HSE06's gap with the coupling was 0.4 to 1.0 eV narrower than the measured one.", "Coordinates of k are in the reciprocal axes of the conventional cell.", "The remaining notes are on the crystal's structure and ground state.", "Without spin–orbit coupling, the gap in r²SCAN+rVV10 of a halide of Tl or Pb is typically about 10% too narrow.", "With spin–orbit coupling a gap in r²SCAN+rVV10 is usually too narrow, so it needn't be nearer the real one than the gap without."], "caution": "Some of these results are doubtful; see the notes after them.", "structure": {"cell": {"a": 7.024, "c": 28.645}, "sites": [["Rb", "3a", 0, 0, 0], ["Tl", "3b", 0, 0, 0.5], ["Al", "6c", 0, 0, 0.2581], ["Br", "6c", 0, 0, 0.3384], ["Br", "18f", -0.0038, 0.394, 0.4357]], "relaxed_in": "r²SCAN+rVV10", "starting_structure": "a calculated one from the Alexandria database"}, "values": {"refractive_index_at_long_wavelengths": 1.8, "electronic_permittivity": 3.24, "refractive_index_at_589_nm": 1.84, "refractive_index_at_589_nm_by_polarisation": {"across c": 1.84, "along c": 1.83}, "birefringence_at_long_wavelengths": 0.01, "birefringence_at_589_nm": 0.012, "abbe_number": 30, "onset_of_direct_absorption_at_1_per_μm_eV": 5.21, "onset_above_band_gap_eV": 0.17, "onset_of_direct_absorption_at_10_per_μm_eV": 5.53, "direct_absorption_at_589_nm_per_μm": 0, "efficiency_of_an_ideal_solar_cell_0.5_μm_thick_by_direct_absorption_percent": 0.0}, "ground_state": {"method": "r²SCAN+rVV10", "program": "dft", "energy_above_hull_meV_per_atom": 8, "magnetic_order": "none"}, "notes_on_the_results": {"notes": ["Every transition is moved up by 0.54 eV, which makes the least direct gap 5.19 eV, as in HSE06. The band gap in HSE06 is 5.04 eV, and without phonons nothing is absorbed between the two.", "The transition across r²SCAN+rVV10's least direct gap, at the zone-boundary point k = (0, 0, 1.5), is allowed: its Kane energy 2|p|²/m is 1.23 eV, as a mean over polarisations (0.00 across c and 3.7 along c).", "Some polarisation reaches 1 per μm at 5.19 eV, and at 5.41 eV all of them do, a spread of 0.22 eV. By axis, it is first reached at 5.41 eV across c and 5.19 eV along c.", "Up to 12 eV, the mean ε₂, smoothed by 0.1 eV, has peaks of 3.5 at 5.9 eV and 5.2 at 9.2 eV.", "Spin–orbit coupling, which is left out, narrows the least direct gap by 0.31 eV, and may move the onsets by as much."]}, "run_times": {"this_property": ["HSE06 single point with band energies (12 atoms, 16 k-points, bands at 4 k-points): 25 s on 16 vCPUs (Intel Xeon).", "r²SCAN+rVV10 single point with independent-particle optics (12 atoms, 49 k-points, 112 bands, k·p interpolation between the k-points): 47 s on 4 vCPUs (Intel Xeon).", "r²SCAN+rVV10 single point with independent-particle optics (12 atoms, 49 k-points, 1 k-point for the optics, 38 empty bands): 34 s on 4 vCPUs (Intel Xeon).", "Together these used 12 vCPU-minutes."]}}